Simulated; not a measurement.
{"formula": "LiV2O2F3", "space_group": "Cc", "property": "effective masses", "method": {"name": "r²SCAN+U without spin–orbit coupling or phonons, as the bare bands' conductivity masses, averaged over each edge's carriers at 300 K", "program": "The DFT code and BoltzTraP2 26.3.1"}, "notes": ["A carrier's mass is the harmonic mean over directions.", "The distance to the next band is the least at one k-point, among the states within 0.1 eV of the edge.", "The moments are held in their order, which a real crystal may have lost at 300 K. Another order, even of nearly the same energy, can halve or double a heavy mass.", "Values are capped at 50 mₑ. A heavier mass is only rough, and the interpolation's noise can make it far too light.", "These masses can depend strongly on the U, and with the same U two codes differed by a quarter in one of our tests. Real carriers in such a crystal may hop as small polarons, which are left out.", "The remaining notes are on the crystal's structure and ground state.", "In our tests on five chlorides and bromides, the gap in r²SCAN with a U was up to 1.5 eV too narrow. We have tested no fluoride, whose gap may be several eV too narrow.", "r²SCAN+U can choose the wrong magnetic order, or give one to a crystal that really has none."], "caution": "Some of these results are doubtful; see the notes after them.", "values": {"electron_mass_mₑ": 5.1, "electron_masses_by_direction_mₑ": {"along c": 1.9, "along b": 18, "normal to the bc plane": "over 50"}, "electron_density_of_states_mass_mₑ": 9.2, "effective_density_of_conduction_states_at_300_K_per_cm3": 7e+20, "distance_to_the_next_conduction_band_of_its_spin_eV": 0.1, "hole_mass_mₑ": 12, "hole_masses_by_direction_mₑ": {"along c": 5.3, "along b": 19, "normal to the bc plane": "over 50"}, "hole_density_of_states_mass_mₑ": 24, "effective_density_of_valence_states_at_300_K_per_cm3": 2.9e+21, "distance_to_the_next_valence_band_of_its_spin_eV": 0.0}, "structure": {"cell": {"a": 10.481, "b": 5.035, "c": 7.033, "beta": 111.12}, "sites": [["Li", "4a", 0, 0.1156, 0], ["V", "4a", 0.1714, 0.4882, 0.8957], ["V", "4a", 0.2801, 0.0051, 0.1468], ["O", "4a", 0.1711, 0.3268, 0.157], ["O", "4a", 0.2632, 0.1634, 0.8788], ["F", "4a", 0.0987, 0.1788, 0.4834], ["F", "4a", 0.3517, 0.3302, 0.5641], ["F", "4a", 0.4725, 0.1544, 0.2772]], "relaxed_in": "r²SCAN+U (U = 1 eV on V)", "starting_structure": "a calculated one from the Materials Project"}, "ground_state": {"method": "r²SCAN+U", "program": "dft", "energy_above_hull_meV_per_atom": 59, "magnetic_order": "antiferromagnetic"}, "notes_on_the_results": {"notes": ["Electrons: 1.86 mₑ along c, 18.2 along b and 14000 normal to the bc plane, with a harmonic mean of 5.06. Their density-of-states mass, with all bands and valleys, is 9.21 mₑ. At the edge's own wavevector, the next band of its spin lies 0.57 eV higher. Among the states within 0.1 eV of the edge, that vertical distance falls to about 0.10 eV.", "Holes: 5.33 mₑ along c, 19.0 along b and over 960 normal to the bc plane, with a harmonic mean of 12.4. Their density-of-states mass, with all bands and valleys, is 23.9 mₑ. At the edge's own wavevector, the next band of its spin lies 0.17 eV lower. Among the states within 0.1 eV of the edge, that vertical distance falls to zero.", "HSE06 puts a band edge in another valley, so the masses may differ from these.", "The gap of these bands, 1.05 eV, is well under HSE06's, 2.63, but HSE06 can overstate the gaps of such compounds, so either may be the nearer.", "The magnetic cell is twice as large as the crystal's primitive cell. That folds the bands, so the next band can be the same one, brought from another wavevector.", "The remaining notes are on the crystal's structure and ground state.", "Learned potentials relaxed some other structures of this formula and put them higher, and DFT didn't calculate them, so one may still be lower."], "on_the_method": {"known_error": "We have no test on magnets or on bands as narrow as its electrons' and holes', whose masses depend strongly on the functional and the U, and whose real carriers often hop as small polarons."}}, "run_times": {"this_property": ["r²SCAN+U single point with band energies, 7 runs (32 atoms, 120 k-points, spin-polarised): from 62 s (bands at 1 k-point) to 5.7 min (bands at 289 k-points) on 16 vCPUs (Intel Xeon), summing to 22 min.", "BoltzTraP2, band interpolation and Boltzmann transport (32 atoms, 14 bands, 611 irreducible k-points): 24 s on 4 vCPUs (Intel Xeon).", "Together these used 5.9 vCPU-hours."]}}